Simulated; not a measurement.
{"formula": "Zn2GaO2N", "space_group": "Cmc2_1", "property": "point defect", "of": {"defect": "Zn vacancy"}, "method": {"name": "r²SCAN supercell at one k-point, searched from several starting structures in PBEsol, corrected for its size, and set against HSE06's band edges", "program": "VASP 6.6.1, with our DFT code for the band edges and the permittivity, our DFT code for the search for higher spins, and pydefect 0.10.1 for the correction", "known_error": "This sort of defect wasn't checked systematically, but donors' levels deeper than 0.1 eV were 0.4 eV from measured ones on average, and anion vacancies' 0.6 eV; formation energies were 0.5 eV off for Schottky and Frenkel pairs, nearly all in halides, and a like calculation of neutral oxygen vacancies was 0.8 eV off."}, "notes": ["Charges from +2 to −2 were calculated, in a supercell of 72 atoms whose images lie 9.6 Å apart. There, at one mean-value k-point, away from Γ, VASP relaxed 35 defect structures with PBEsol, and then, with r²SCAN, the best at each charge that the defect held. A relaxation stops, often at its first step in the second functional, once it is predicted to gain under 4 meV more in the first or 8 meV in the second, and that gain is counted. One that runs out of steps may have up to 50 meV left. The size correction (after Kumagai and Oba) uses a static permittivity of 9.2 to 10.6 by axis.", "The remaining notes are on the crystal's structure and ground state.", "The gap of an oxide of Zn, Cd, In or tetravalent Sn in r²SCAN is often half the real one."], "caution": "Some of these results are doubtful; see the notes after them.", "values": {"host_band_gap_eV": 2.64, "stable_charges": null, "transition_levels": [{"charges": "0/-1", "above_valence_band_eV": null, "below_conduction_band_eV": null}, {"charges": "-1/-2", "above_valence_band_eV": 2.37, "below_conduction_band_eV": 0.27}], "formation_energy_with_fermi_level_at_valence_band_top_eV": {"+2": null, "0": null, "-1": 5.94, "-2": 8.31}, "formation_energy_with_fermi_level_in_mid_gap_eV": 4.62, "growth_for_these_energies": {"chemical_potentials_from_elements_at_0_K_eV": {"Zn": 0.0}, "in_equilibrium_with": ["the phases into which the crystal would decompose, in its place", "elemental Zn", "solid ZnO from the Materials Project", "solid ZnGaON from our own calculations", "solid ZnGa₂O₄ from the Materials Project"]}, "unpaired_electrons": {"-1": 1, "-2": 0}}, "structure": {"cell": {"a": 9.607, "b": 5.59, "c": 5.229}, "sites": [["Zn", "8b", 0.1613, 0.1707, 0], ["Ga", "4a", 0, 0.3443, 0.4941], ["O", "8b", 0.1602, 0.1729, 0.6118], ["N", "4a", 0, 0.3433, 0.1331]], "relaxed_in": "r²SCAN", "starting_structure": "a calculated one from the Alexandria database"}, "ground_state": {"method": "r²SCAN", "program": "our DFT code", "energy_above_hull_meV_per_atom": 18, "magnetic_order": "none"}, "notes_on_the_results": {"notes": ["Aligned by the mean electrostatic potential, HSE06's valence-band top lies 0.74 eV below r²SCAN's, and its conduction-band bottom 0.33 eV above r²SCAN's, whose gap is 1.57 eV with the supercell's settings. Unless it is said below, a deep level stays put while those edges move, so its depth changes by that edge's shift.", "The level (0/−1) isn't given: a further hole may well be held like the one before it, but this method can't show how deeply.", "At a charge of −2, its nearest N (at first 1.95 Å away) moves about 0.05 Å outwards, and its 3 nearest O (at first 2.02 Å away) move about 0.15 Å outwards. At a charge of −1, with one unpaired electron and 79% of the atoms' spin on one N, its nearest N (at first 1.95 Å away) moves about 0.2 Å outwards, and its 3 nearest O (at first 2.02 Å away) move about 0.15 Å outwards. At a charge of +2, with two unpaired electrons and 78% of the atoms' spin on one O and one N, one O atom nearby moves 1.8 Å, into the empty site, and then has 1 N at 1.26 Å.", "At a charge of 0 it or the atoms near it can rearrange, but the best such structure that was found misses being stable by 0.63 eV where it comes nearest: one O atom nearby moves 1.3 Å, and then has 1 N at 1.53 Å.", "By these energies the crystal can't form from N₂ and O₂ at 1000 K and 1 bar (−1.03 eV for N and −1.10 eV for O), so, of the growths that its competing phases allow, the one that needs the least of those gases is taken, whether or not it is the best. These energies put the crystal 18 meV per atom above its competing phases of other formulas, which is within the functional's error, so it is taken as level with them, which narrows the chemical potentials' range or fixes them.", "Where a closed shell's last filled and first empty orbitals lay close in energy and were at least partly localised, our DFT code relaxed it in r²SCAN both without spin and as a triplet. For the charge of +2, where they lay 0.36 eV apart, the triplet was then relaxed in VASP too, and there it lies 0.54 eV lower than the closed shell, and so takes its place. No state with opposed spins and no net moment was sought.", "At a charge of 0 or above, the vacancy's holes can bond the anions around it in many ways. So further starting structures brought those anions together, or moved one towards the empty site. The most promising new structures, if any, were also relaxed in r²SCAN, and count where it finds them clearly lower. A still lower one isn't ruled out. That near the conduction-band bottom, and at so high a charge, (−1/−2) may not lie in the gap at all, given the error of the correction for the cell's size.", "With the Fermi level at the valence-band top, Ga on Zn's site and a distant vacancy of Ga together may cost less, so there this vacancy may turn into such a pair. Whether a charge more positive than 0 is stable isn't known, since that turns on an energy that this method can't give.", "The level (−1/−2) lies inside r²SCAN's own conduction band, and would leave the gap if it moved with that edge to HSE06's. Each charge's spin was chosen at a k-point that splits degenerate levels, and in PBEsol unless another came close there or a triplet was run as above, so a higher one may be the true one. Only the nearest neighbours are listed, so longer bonds may be left out. HSE06 often makes so wide a gap too narrow, by a few tenths of an eV or, in the widest, by over 2 eV, so levels may lie further from one edge or both than is given, and one just inside the true gap may be missed. The edges' error also passes into the formation energies of charged states, and of those with a shallow or localised carrier.", "Separate calculations, on this crystal or similar ones, suggest that, at a charge of +2 or +1, the vacancy may have a lower structure than this search found. So the values that this is estimated to change most aren't given, and others may be off by some tenths of an eV. The other values and notes are for the structures that were found, which may persist behind a barrier that wasn't calculated."]}, "run_times": {"this_property": ["Our DFT code, r²SCAN single point (12 atoms, 72 k-points): 18 s on 4 vCPUs (AMD EPYC 7R43).", "Our DFT code, HSE06 single point (12 atoms, 64 k-points): 21 s on 16 vCPUs (AMD EPYC).", "Our DFT code, r²SCAN single point with band energies (12 atoms, 126 k-points, bands at 4 k-points): 10 s on 4 vCPUs (Intel Xeon Platinum 8375C).", "Our DFT code, r²SCAN DFPT Γ-point phonons, permittivity and Born charges with their ground state (12 atoms, 5×5×5 k-mesh, further k-points of its own for the field's response): 4.1 min on 4 vCPUs (Intel Xeon Platinum 8488C).", "pydefect, finite-size charge corrections, 31 runs: 2 to 4 s each on 4 vCPUs, summing to 80 s.", "Our DFT code, r²SCAN relaxation of a supercell's atoms, to compare its spins, 2 runs (71 atoms, 1 k-point): 2.1 min (3 steps) and 14 min (spin-polarised, 10 steps) on 4 vCPUs (Intel Xeon).", "Its runs, timed or not, include those on the perfect crystal, and any on an element, but not those behind its hull of competing phases."]}}